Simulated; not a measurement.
{"formula": "V2Rh3", "space_group": "Immm", "property": "plasma frequency and Fermi velocity", "method": {"name": "r²SCAN", "program": "The DFT code and BoltzTraP2 26.3.1", "known_error": "In our tests on 28 metals, its plasma frequencies missed the measured ones by 13% in the median and were mostly too high, most of all in the magnets Fe and FeSn, at 1.7 and 2.6 times the measured."}, "notes": ["BoltzTraP2 interpolated the bands from 507 irreducible k-points. The sums over the Fermi surface are at 300 K, without spin–orbit coupling. The plasma frequency is Drude's, unscreened. All electrons are taken to have one mean free path λ, which isn't calculated. Correlations that make electrons heavier are left out."], "values": {"plasma_frequency_eV": 5.33, "rms_fermi_velocity_1e5_m_per_s": 3.97, "resistivity_times_mean_free_path_1e-16_ohm_m2": 7.68, "lowest_plasma_frequency_eV": 3.62, "highest_plasma_frequency_eV": 6.71, "resistivity_times_mean_free_path_along_best_axis_1e-16_ohm_m2": 4.95, "resistivity_times_mean_free_path_along_worst_axis_1e-16_ohm_m2": 19.5}, "structure": {"cell": {"a": 2.728, "b": 3.556, "c": 13.955}, "sites": [["V", "4i", 0, 0, 0.3945], ["Rh", "2a", 0, 0, 0], ["Rh", "4i", 0, 0, 0.1932]], "relaxed_in": "r²SCAN", "starting_structure": "a calculated one from the Alexandria database"}, "ground_state": {"method": "r²SCAN", "program": "dft", "energy_above_hull_meV_per_atom": 52, "magnetic_order": "none"}, "notes_on_the_results": {"notes": ["The plasma frequency is 6.71 eV along a, 5.21 along b and 3.62 along c, with a root mean square of 5.33.", "The resistivity times λ is 4.95 × 10⁻¹⁶ Ω m² along a, 7.29 along b and 19.5 along c, with a harmonic mean of 7.68."]}, "run_times": {"this_property": ["r²SCAN single point with band energies, 3 runs (5 atoms, 640 k-points): from 12 s (bands at 320 k-points) to 15 s (bands at 229 k-points) on 4 vCPUs (AMD EPYC), summing to 41 s.", "BoltzTraP2, band interpolation and Boltzmann transport, 2 runs (5 atoms, 7 bands): 8 s (229 irreducible k-points) and 9 s (507 irreducible k-points) on 4 vCPUs (Intel Xeon).", "Together these used 3.9 vCPU-minutes."]}}